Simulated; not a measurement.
{"formula": "La2In3Ge3", "space_group": "Pmmm", "property": "optical response and colour of a metal", "method": {"name": "r²SCAN", "program": "dft", "known_error": "In our tests on 21 metals, its reflectance near 633 nm missed the measured one by 4 percentage points in the median, but by 19 to 28 in copper, TiN and AuAl₂, and in an earlier test by 38 in VN."}, "notes": ["The spectrum is that of independent particles, without local fields or spin–orbit coupling. The free electrons' damping isn't calculated, but taken as 0.1 eV. The transitions between bands are smeared by 0.1 eV, and their lifetimes, which would smooth peaks and dips, are left out.", "A reflectance is a flat surface's at normal incidence, and the colour is that of its mirror reflection in daylight. They and ε are means over polarisations. The film is free-standing and has that mean ε, and the sunlight is AM1.5G. The sphere is far smaller than the wavelength, and a value for a range is a mean over photon energy.", "r²SCAN misplaces the f levels of La, so the transitions from or to them are unreliable.", "The lowest plasmon is taken as the first energy at which ε₁ rises through zero with an ε₂ under 2, or under 5 if that zero is sharp. The strongest peak of energy loss can lie far higher. Over 8 eV ε₁ often grazes zero, so the plasmon can be many eV wide, and another zero could have counted. Its energy hasn't been tested against measurement."], "values": {"unscreened_plasma_energy_of_free_electrons_eV": 6.06, "least_unscreened_plasma_energy_over_polarisations_eV": 5.99, "polarisation_of_plasmon_and_onset": "none, as they are those of the mean ε", "lowest_plasmon_eV": 13.37, "interband_onset_eV": null, "reflectance_percent": {"450 nm": 65, "550 nm": 71, "633 nm": 72, "650 nm": 73}, "permittivity_at_633_nm": {"ε1": -16, "ε2": 20}, "interband_ε2": {"0.5 eV": 97, "0.75 eV": 55, "1 eV": 43, "1.25 eV": 36, "1.5 eV": 29, "2 eV": 19, "3 eV": 10, "5 eV": 6.5}, "plasmonic_quality_−ε1/ε2_at_633_nm": 0.81, "colour_CIELAB": {"L*": 87, "a*": -1, "b*": 4, "C*": 5}, "sunlight_absorbed_by_an_opaque_piece_percent": 26, "daylight_through_a_10_nm_film_percent": 21, "width_of_hyperbolic_range_eV": 0.0, "absorption_of_a_small_sphere_in_water_um2_per_um3": {"400 to 700 nm": 15, "700 to 1350 nm": 3.1}, "mean_interband_ε2_from_800_to_2500_nm": 47}, "structure": {"cell": {"a": 4.614, "b": 4.819, "c": 8.792}, "sites": [["La", "2q", 0, 0, 0.2606], ["In", "1e", 0, 0.5, 0], ["In", "2t", 0.5, 0.5, 0.261], ["Ge", "1b", 0.5, 0, 0], ["Ge", "1d", 0.5, 0, 0.5], ["Ge", "1g", 0, 0.5, 0.5]], "relaxed_in": "r²SCAN", "starting_structure": "a guess, made by putting other elements into another crystal's structure, and relaxing or resizing it with learned potentials"}, "ground_state": {"method": "r²SCAN", "program": "dft", "energy_above_hull_meV_per_atom": 81, "magnetic_order": "none"}, "notes_on_the_results": {"notes": ["The free electrons' plasma energy is 6.06 eV (6.0 along a, 6.2 along b and 6.0 along c). With the transitions between bands, the lowest plasmon lies at 13.37 eV, where the mean ε₁ rises through zero and ε₂, with the free electrons' part, is 0.33.", "The mean ε₂ of the transitions between bands is already over 1 at 0.3 eV, the lowest energy that is looked at, so no onset is given. A clear window, in which it stays under 1 just above the plasmon, is looked for only where the plasmon lies under 5 eV.", "At 633 nm, depending on the polarisation, it reflects 72% along a, 75% along b and 70% along c, a contrast of 4 points by the unrounded values.", "The absorption of a small sphere of it in water has no strong, clear peak between 0.5 and 5 eV, but rises to 82 μm² per μm³ by 5 eV. The sphere's plasmon needs ε₁ near −3.5 and a small ε₂."]}, "run_times": {"this_property": ["r²SCAN single point with independent-particle optics (8 atoms, 320 k-points, 160-point k-mesh for the optics, 132 bands, k·p interpolation between the k-points): 2.0 min on 4 vCPUs (AMD EPYC)."]}}